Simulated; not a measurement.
{"formula": "WMn2P12", "space_group": "C2/c", "property": "spin–orbit splittings at the band edges", "method": {"name": "r²SCAN with spin–orbit coupling", "program": "dft", "known_error": "In our tests on 11 semiconductors with no atom heavier than tellurium, r²SCAN's split-off energies were typically 5% under the measured ones (in Carrier and Wei, arXiv:cond-mat/0403409), while its gaps are usually too narrow, and its spin splittings have had only one test against measurement (Sakano et al., arXiv:1205.3005)."}, "notes": ["The bands, and so the gap, were made self-consistent with spin–orbit coupling, with no atom moved.", "The crystal has an inversion, which with time reversal keeps every level twofold, so no band's spins are split.", "Coordinates of k are in the reciprocal axes of the conventional cell."], "caution": "The crystal's structure or ground state is in some doubt; see the notes after the results.", "values": {"r²SCAN_gap_without_the_coupling_eV": 0.12, "r²SCAN_gap_with_the_coupling_eV": 0.1, "valence_top_at": "Γ", "conduction_bottom_at": "zone-boundary point k = (0.5, 0.5, −0.5)", "valence_spin_splitting_meV": 0, "valence_spin_splitting_coefficient_α_eV_Å": 0, "conduction_spin_splitting_meV": 0, "conduction_spin_splitting_coefficient_α_eV_Å": 0}, "structure": {"cell": {"a": 15.976, "b": 5.715, "c": 10.56, "beta": 115.95}, "sites": [["W", "4e", 0, 0.1957, 0.25], ["Mn", "8f", 0.1805, 0.3091, 0.0457], ["P", "8f", 0.0332, 0.4557, 0.9261], ["P", "8f", 0.0617, 0.1403, 0.6669], ["P", "8f", 0.1162, 0.0525, 0.5037], ["P", "8f", 0.1528, 0.3248, 0.241], ["P", "8f", 0.1783, 0.3239, 0.8366], ["P", "8f", 0.2271, 0.3233, 0.5752]], "relaxed_in": "r²SCAN", "starting_structure": "a calculated one from the Materials Project"}, "ground_state": {"method": "r²SCAN", "program": "dft", "energy_above_hull_meV_per_atom": 5, "magnetic_order": "none"}, "notes_on_the_results": {"notes": ["Without the coupling, the valence edge at Γ has three levels within 200 meV. With it, the second pair of levels there lies 174 meV lower than the first, and the third 217 meV lower. The closest fit to one threefold level has a split-off energy of 58 meV. That doesn't count as a value, since the fit misses one of the levels by 13 meV.", "Without the coupling, the conduction edge isn't a threefold level that lies clear of the other bands, so it gets no split-off energy.", "The remaining notes are on the crystal's structure and ground state.", "In r²SCAN, a gap as narrow as this crystal's is often half the real one, or less."]}, "run_times": {"this_property": ["r²SCAN+SOC single point with band energies (30 atoms, 36 k-points, with a search for the band edges over many further k-points): 30 s on 16 vCPUs (AMD EPYC)."]}}